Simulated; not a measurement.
{"formula": "CoAu2Sn6", "space_group": "P2_1/c", "property": "a calculation that gave no result", "of": {"calculation": "a Mössbauer calculation", "settings": {"element": "Sn"}}, "method": {"name": "a Mössbauer calculation, for the crystal as relaxed in r²SCAN", "program": "dft"}, "notes": ["The remaining notes are on the crystal's structure and ground state.", "r²SCAN puts the magnetic metals Cr, Fe and Co too low in energy beside many of their compounds, so one that has been made can seem unstable, most of all where that element is among its competing phases. r²SCAN puts grey tin, the reference for Sn, about 0.1 eV per atom too far below white tin, the metal (against the real difference in Mehl et al., arXiv:2010.07168). So a metal's formation energy can be about 0.1 eV too high for each Sn atom, as our fit to measured intermetallics also finds, with a wide scatter. That changes its energy above the hull only where elemental Sn is a competing phase.", "r²SCAN can give a metal moments that are too large, or that the real one lacks, and can choose the wrong order."], "caution": "The crystal's structure or ground state is in some doubt; see the notes after the results.", "structure": {"cell": {"a": 7.23, "b": 6.637, "c": 11.009, "beta": 129.38}, "sites": [["Co", "2a", 0, 0, 0], ["Au", "4e", 0.2336, 0.1716, 0.744], ["Sn", "4e", 0.0959, 0.1639, 0.43], ["Sn", "4e", 0.2826, 0.6426, 0.4512], ["Sn", "4e", 0.3873, 0.5639, 0.7833]], "relaxed_in": "r²SCAN", "starting_structure": "a calculated one from the Alexandria database"}, "ground_state": {"method": "r²SCAN", "program": "dft", "energy_above_hull_meV_per_atom": 118, "magnetic_order": "antiferromagnetic", "kind_of_order_is_decided_in_this_method": false}, "notes_on_the_results": {"notes": ["The electrons settled in another state when they were calculated again.", "The remaining notes are on the crystal's structure and ground state.", "The magnetic order is undecided, since the lowest states are too close to rank with confidence."]}, "run_times": {"this_calculation": ["r²SCAN single point with electric field gradients, 3 runs (36 atoms, 128 k-points, spin-polarised): 10 to 22 min each on 16 vCPUs, summing to 50 min."]}}